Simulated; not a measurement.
{"formula": "CaY3Pt4", "space_group": "Pm", "property": "electric field gradients and quadrupole couplings", "method": {"name": "r²SCAN", "program": "dft", "known_error": "These runs use's own PAW data, which differ from the ground state's."}, "notes": ["The gradients are for atoms at rest. Vzz is the tensor's principal value of largest size. A coupling is the size of eQVzz/h, for the isotope's tabulated quadrupole moment Q (Stone, IAEA, INDC(NDS)-0833, 2021). A site's number counts its element's sites in the structure's order.", "Spin–orbit coupling is left out, which can move the gradients at and beside Pt. In our tests it moved some heavy elements' by next to nothing, and Bi's in Bi₂Se₃ by over half."], "caution": "Some of these results are doubtful; see the notes after them.", "values": {"sites": {"Ca": {"Vzz_1e21_V_per_m2": -1.29, "asymmetry": 0.49, "isotope": "43Ca", "quadrupole_coupling_size_MHz": 1.27, "highest_NQR_line_MHz": 0.266}, "Y1": {"Vzz_1e21_V_per_m2": 3.83, "asymmetry": 0.34}, "Y2": {"Vzz_1e21_V_per_m2": -3.47, "asymmetry": 0.88}, "Y3": {"Vzz_1e21_V_per_m2": -4.34, "asymmetry": 0.65}, "Pt1": {"Vzz_1e21_V_per_m2": 15.6, "asymmetry": 0.71, "Vzz_axis": "at 89° to its shortest bond (to Pt)"}, "Pt2": {"Vzz_1e21_V_per_m2": 13.9, "asymmetry": 0.59, "Vzz_axis": "at 89° to its shortest bond (to Pt)"}, "Pt3": {"Vzz_1e21_V_per_m2": 12.4, "asymmetry": 0.46, "Vzz_axis": "at 90° to its shortest bond (to Pt)"}, "Pt4": {"Vzz_1e21_V_per_m2": 13.8, "asymmetry": 0.71, "Vzz_axis": "at 83° to its shortest bond (to Pt)"}}}, "structure": {"cell": {"a": 5.622, "b": 4.408, "c": 7.184, "beta": 90.67}, "sites": [["Ca", "1a", 0, 0, 0], ["Y", "1a", 0.2238, 0, 0.4989], ["Y", "1b", 0.4973, 0.5, 0.137], ["Y", "1b", 0.7238, 0.5, 0.639], ["Pt", "1a", 0.509, 0, 0.8585], ["Pt", "1a", 0.703, 0, 0.364], ["Pt", "1b", 0.0122, 0.5, 0.2879], ["Pt", "1b", 0.2156, 0.5, 0.7652]], "relaxed_in": "r²SCAN", "starting_structure": "a guess, made by putting other elements into another crystal's structure, and relaxing or resizing it with learned potentials"}, "ground_state": {"method": "r²SCAN", "program": "dft", "energy_above_hull_meV_per_atom": 6, "magnetic_order": "none"}, "notes_on_the_results": {"notes": ["By Löwdin's projections in the DFT code, Pt1's d orbitals hold 9.13 electrons, and dxy + dx²−y² − (dxz + dyz)/2 − dz² is −0.02, with z along the axis of Vzz; Pt2's d orbitals hold 9.10 electrons, and dxy + dx²−y² − (dxz + dyz)/2 − dz² is −0.04, with z along the axis of Vzz; Pt4's d orbitals hold 9.12 electrons, and dxy + dx²−y² − (dxz + dyz)/2 − dz² is −0.04, with z along the axis of Vzz. These counts move charge from anions to cations, so they compare only between sites with like neighbours, and to about 0.03 electron. A positive imbalance makes Vzz more positive, but uneven p orbitals, which aren't counted, often outweigh it.", "The gradient at Pt1, Pt2, Pt3 and Pt4 is what is left of large parts that cancel.", "At Ca, Y1, Y2 and Y3, a coarser mesh of k-points may change the gradient by up to a quarter, or by 0.04 × 10²¹ V/m² where it is small.", "We haven't compared a gradient at Pt1, Pt2, Pt3 and Pt4 with measurement, so the known error doesn't cover it.", "Where the asymmetry is near 1, Vzz's sign and axis say little."]}, "run_times": {"this_property": ["r²SCAN single point with electric field gradients (8 atoms, 2,160 k-points): 1.9 min on 16 vCPUs (Intel Xeon).", "r²SCAN single point with electric field gradients on a coarser k-mesh as a check (8 atoms, 1,078 k-points): 89 s on 4 vCPUs (Intel Xeon).", "r²SCAN single point (8 atoms, 480 k-points): 24 s on 16 vCPUs (AMD EPYC).", "Together these used 42 vCPU-minutes."]}}